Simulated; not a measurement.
{"formula": "Cu11Al9", "space_group": "C2/m", "property": "electric field gradients and quadrupole couplings", "method": {"name": "r²SCAN", "program": "dft", "known_error": "In our tests on 74 crystals, 83 quadrupole couplings of various elements lay typically 10% from the measured ones, and within 25% four times in five, though small ones can be far off."}, "notes": ["The gradients are for atoms at rest. Vzz is the tensor's principal value of largest size. A coupling is the size of eQVzz/h, for the isotope's tabulated quadrupole moment Q (Stone, IAEA, INDC(NDS)-0833, 2021). A site's number counts its element's sites in the structure's order."], "caution": "Some of these results are doubtful; see the notes after them.", "values": {"sites": {"Cu1": {"Vzz_1e21_V_per_m2": 4.64, "asymmetry": 0.9, "Vzz_axis": "at 75° to its shortest bond (to Cu)", "isotope": "63Cu", "quadrupole_coupling_size_MHz": 24.7, "highest_NQR_line_MHz": 13.9}, "Cu2": {"Vzz_1e21_V_per_m2": -1.48, "asymmetry": 0.97, "Vzz_axis": "towards a neighbouring Cu", "isotope": "63Cu", "quadrupole_coupling_size_MHz": 7.86, "highest_NQR_line_MHz": 4.51}, "Cu3": {"Vzz_1e21_V_per_m2": -3.14, "asymmetry": 0.04, "Vzz_axis": "towards a neighbouring Cu", "isotope": "63Cu", "quadrupole_coupling_size_MHz": 16.7, "highest_NQR_line_MHz": 8.37}, "Cu4": {"Vzz_1e21_V_per_m2": -3.03, "asymmetry": 0.52, "Vzz_axis": "at 55° to its shortest bond (to Al)", "isotope": "63Cu", "quadrupole_coupling_size_MHz": 16.1, "highest_NQR_line_MHz": 8.4}, "Cu5": {"Vzz_1e21_V_per_m2": -1.07, "asymmetry": 0.39, "Vzz_axis": "along its bonds to Al and Cu", "isotope": "63Cu", "quadrupole_coupling_size_MHz": 5.69, "highest_NQR_line_MHz": 2.92}, "Cu6": {"Vzz_1e21_V_per_m2": 1.39, "asymmetry": 0.88, "Vzz_axis": "at 81° to its shortest bond (to Al)", "isotope": "63Cu", "quadrupole_coupling_size_MHz": 7.39, "highest_NQR_line_MHz": 4.15}, "Al1": {"Vzz_1e21_V_per_m2": 2.72, "asymmetry": 0.92, "isotope": "27Al", "quadrupole_coupling_size_MHz": 9.65, "highest_NQR_line_MHz": 2.59}, "Al2": {"Vzz_1e21_V_per_m2": -2.15, "asymmetry": 0.8, "isotope": "27Al", "quadrupole_coupling_size_MHz": 7.62, "highest_NQR_line_MHz": 2.08}, "Al3": {"Vzz_1e21_V_per_m2": -1.9, "asymmetry": 0.35, "isotope": "27Al", "quadrupole_coupling_size_MHz": 6.74, "highest_NQR_line_MHz": 1.98}, "Al4": {"Vzz_1e21_V_per_m2": -2.31, "asymmetry": 0.45, "isotope": "27Al", "quadrupole_coupling_size_MHz": 8.17, "highest_NQR_line_MHz": 2.36}, "Al5": {"Vzz_1e21_V_per_m2": -2.24, "asymmetry": 0.81, "isotope": "27Al", "quadrupole_coupling_size_MHz": 7.96, "highest_NQR_line_MHz": 2.17}}}, "structure": {"cell": {"a": 11.956, "b": 4.051, "c": 11.927, "beta": 110.52}, "sites": [["Cu", "2a", 0, 0, 0], ["Cu", "4i", 0.0276, 0, 0.6363], ["Cu", "4i", 0.1134, 0, 0.8701], ["Cu", "4i", 0.2506, 0, 0.7495], ["Cu", "4i", 0.3892, 0, 0.6323], ["Cu", "4i", 0.4753, 0, 0.8652], ["Al", "2d", 0, 0.5, 0.5], ["Al", "4i", 0.124, 0, 0.2415], ["Al", "4i", 0.1755, 0, 0.5184], ["Al", "4i", 0.329, 0, 0.9789], ["Al", "4i", 0.3685, 0, 0.2453]], "relaxed_in": "r²SCAN", "starting_structure": "a guess, made by putting other elements into another crystal's structure, and relaxing or resizing it with learned potentials"}, "ground_state": {"method": "r²SCAN", "program": "dft", "energy_above_hull_meV_per_atom": 6, "magnetic_order": "none"}, "notes_on_the_results": {"notes": ["At Cu5, a coarser mesh of k-points changes the gradient by 9%.", "At Cu6, a coarser mesh of k-points changes the gradient by 8%.", "By Löwdin's projections, Cu1's d orbitals hold 9.75 electrons, and dxy + dx²−y² − (dxz + dyz)/2 − dz² is −0.02, with z along the axis of Vzz; Cu3's d orbitals hold 9.72 electrons, and dxy + dx²−y² − (dxz + dyz)/2 − dz² is −0.01, with z along the axis of Vzz; Cu4's d orbitals hold 9.71 electrons, and dxy + dx²−y² − (dxz + dyz)/2 − dz² is −0.01, with z along the axis of Vzz. These counts move charge from anions to cations, so they compare only between sites with like neighbours, and to about 0.03 electron. A positive imbalance makes Vzz more positive, but uneven p orbitals, which aren't counted, often outweigh it.", "At Al1, Al2, Al3, Al4 and Al5, a coarser mesh of k-points may change the gradient by up to a quarter, or by 0.04 × 10²¹ V/m² where it is small.", "Where the asymmetry is near 1, Vzz's sign and axis say little."]}, "run_times": {"this_property": ["r²SCAN single point with electric field gradients, 2 runs (20 atoms): 44 s (400 k-points) and 68 s (800 k-points) on 16 vCPUs (Intel Xeon).", "r²SCAN single point (20 atoms, 400 k-points): 47 s on 16 vCPUs (Intel Xeon).", "Together these used 42 vCPU-minutes."]}}